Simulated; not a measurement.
{"formula": "Nd3CuSnSe7", "space_group": "P6_3", "property": "refractive index and optical absorption", "method": {"name": "r²SCAN+rVV10 by independent particles, moved to HSE06's gap, without excitons, local fields, phonons or spin–orbit coupling", "program": "our DFT code", "known_error": "We have no test with 4f electrons held in the core, and in our tests on 54 other crystals with direct gaps over 1.2 eV, it missed the refractive index measured below the gap by 3% on average."}, "notes": ["The 4f electrons of Nd are held in the core, so every transition from or to them is missing, and the real crystal can absorb light below these onsets.", "The onsets share the error of HSE06's gap. In our tests on 80 compounds of Cu or Ag, HSE06 missed the measured gap by 0.35 eV on average, and was usually too narrow.", "Coordinates of k are in the reciprocal axes of the conventional cell.", "The remaining notes are on the crystal's structure and ground state.", "Nd is calculated as trivalent, with its 4f electrons held in the core, so their moment and levels are left out. Its PAW file is pslibrary's, regenerated with an added f projector that was set by agreement with VASP.", "r²SCAN+rVV10 puts Cu's and Ag's filled d levels too high, so such a compound's gap is typically 0.6 to 1.1 eV too narrow, and can close.", "The ground state's values with spin–orbit coupling are our DFT code's without it, plus the changes that VASP finds in r²SCAN, since our DFT code can't add it with our PAW files that hold 4f electrons in the core."], "caution": "Some of these results are doubtful; see the notes after them.", "structure": {"cell": {"a": 10.526, "c": 6.312}, "sites": [["Nd", "6c", 0.1405, 0.3566, 0], ["Cu", "2a", 0, 0, 0.4463], ["Sn", "2b", "1/3", "2/3", 0.5774], ["Se", "2b", "1/3", "2/3", 0.1831], ["Se", "6c", 0.0833, 0.5678, 0.7482], ["Se", "6c", 0.1038, 0.2575, 0.4618]], "relaxed_in": "r²SCAN+rVV10", "starting_structure": "a calculated one from the Materials Project"}, "values": {"refractive_index_at_long_wavelengths": 2.84, "electronic_permittivity": 8.06, "refractive_index_at_589_nm": 3.16, "refractive_index_at_589_nm_by_polarisation": {"across c": 3.19, "along c": 3.1}, "birefringence_at_long_wavelengths": 0.06, "birefringence_at_589_nm": 0.098, "abbe_number": null, "onset_of_direct_absorption_at_1_per_μm_eV": 2.41, "onset_above_band_gap_eV": 0.27, "onset_of_direct_absorption_at_10_per_μm_eV": 2.69, "direct_absorption_at_589_nm_per_μm": 0, "efficiency_of_an_ideal_solar_cell_0.5_μm_thick_by_direct_absorption_percent": 12.8}, "ground_state": {"method": "r²SCAN+rVV10", "program": "our DFT code", "energy_above_hull_meV_per_atom": 0, "magnetic_order_without_4f_moments": "none"}, "notes_on_the_results": {"notes": ["Every transition is moved up by 0.58 eV, which makes the least direct gap 2.16 eV, as in HSE06. That is also its band gap, to within 0.02 eV.", "The transition across r²SCAN+rVV10's least direct gap, at a point near k = (0, 0, 0.33), is forbidden or nearly so: its Kane energy 2|p|²/m is under 0.01 eV. The first transition at that point whose mean Kane energy is 1 eV or more lies 1.28 eV higher.", "Some polarisation reaches 1 per μm at 2.39 eV, and at 2.58 eV all of them do, a spread of 0.19 eV. By axis, it is first reached at 2.39 eV across c and 2.58 eV along c.", "Up to 9 eV, the mean ε₂, smoothed by 0.1 eV, has peaks of 9.2 at 3.7 eV and 11 at 5.5 eV.", "The mean index rises by 0.4563 from 656 to 486 nm, for an Abbe number of 4.7, which doesn't count, since the crystal absorbs at or near those wavelengths.", "Sunlight (AM1.5G) offers 11.6 mA/cm² above the band gap of 2.15 eV, of which a film 500 nm thick on a mirror, with no reflection at its front, absorbs 7.6. With only the radiative loss of a perfect absorber with that gap, a film's efficiency would be 12.8%.", "Spin–orbit coupling, which is left out, narrows the least direct gap by an estimated 0.07 eV, and may move the onsets by as much. The absorption at 589 nm could then be much stronger."]}, "run_times": {"this_property": ["Our DFT code, HSE06 single point with band energies (24 atoms, 36 k-points, bands at 4 k-points): 6.7 min on 32 vCPUs (Intel Xeon).", "Our DFT code, r²SCAN+rVV10 single point with independent-particle optics (24 atoms, 45 k-points, 318 bands, k·p interpolation between the k-points): 4.3 min on 4 vCPUs (AMD EPYC).", "Our DFT code, r²SCAN+rVV10 single point with independent-particle optics (24 atoms, 45 k-points, 1 k-point for the optics, 72 empty bands): 47 s on 16 vCPUs (AMD EPYC).", "Together these used 4.1 vCPU-hours."]}}